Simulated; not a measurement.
{"formula": "Sc2(SO4)3", "space_group": "R-3c", "property": "surface energy and band edges", "of": {"face": "(0 1 -1 2)", "termination": "O, with SO2 at 1.21 Å beneath it as cut"}, "method": {"name": "r²SCAN on a slab, with HSE06 for the band edges that are marked so", "program": "dft", "known_error": "In our tests on ten faces, ionisation energies were on average 0.4 eV off in HSE06 and 0.8 in r²SCAN, and up to 1.1 and 1.7 too low (MgO), and seven faces' affinities 0.3 and 0.4 eV off on average, and up to 0.9 and 1.2; the surface energy is untested."}, "notes": ["The band edges are the crystal's own, and leave out the face's states in the gap.", "The cut breaks 5.0 Sc–O (2.07 Å) bonds per nm², for the two new faces together.", "The slab is bare and stoichiometric. A learned potential (PET-OMat) chose its cut and starting positions, from which r²SCAN relaxed it, with its middle held. A reconstruction may have been missed.", "The remaining notes are on the crystal's structure and ground state.", "The gap in r²SCAN is typically 20 to 30% too narrow, by our tests."], "caution": "Some of these results are doubtful; see the notes after them.", "structure": {"cell": {"a": 8.791, "c": 22.628}, "sites": [["Sc", "12c", 0, 0, 0.1438], ["S", "18e", 0.2865, 0, 0.25], ["O", "36f", 0.0284, 0.206, 0.9084], ["O", "36f", 0.0286, 0.2055, 0.1974]], "relaxed_in": "r²SCAN", "starting_structure": "a measured one from the Crystallography Open Database", "slab": {"atoms": 102, "thickness_A": 18.9, "surface_cell": {"a": 8.79, "b": 9.09, "gamma": 90.0}}}, "values": {"surface_energy_J_per_m2": 0.49, "ionisation_energy_eV": 8.69, "electron_affinity_eV": 3.63, "ionisation_energy_hse06_eV": 9.6, "electron_affinity_hse06_eV": 3.05, "gap_at_face_eV": 4.57, "filled_surface_states_above_valence_top_eV": 0.39, "empty_surface_states_below_conduction_bottom_eV": 0.11, "tensile_surface_stress_averaged_over_directions_N_per_m": 0.7, "outer_atoms_move_out_from_slab_middle_A": {"O": -0.03}}, "ground_state": {"method": "r²SCAN", "program": "dft", "energy_above_hull_meV_per_atom": 0, "magnetic_order": "none"}, "notes_on_the_results": {"notes": ["The surface stress isn't converged with thickness: a thinner slab gives 0.3 N/m."]}, "run_times": {"this_property": ["The learned potential PET-OMat, first guess at the structure, which DFT may not use (34 atoms): 15 s on 4 vCPUs (AMD EPYC).", "The learned potential PET-OMat, screening and relaxations of candidate slabs, 4 runs: from 2.3 min (at most 128 atoms, 1 face) to 13 min (at most 128 atoms, 8 faces) on 16 vCPUs, summing to 31 min.", "r²SCAN relaxation in a fixed cell, 6 runs (4 k-points, cell with vacuum): from 29 s (68 atoms, 9 steps) to 1.8 min (170 atoms, 7 steps) on 16 vCPUs (AMD EPYC), summing to 5.4 min.", "r²SCAN single point, 9 runs (cell with vacuum): from 10 s (68 atoms, 4 k-points) to 62 s (170 atoms, 6 k-points) on 16 vCPUs (AMD EPYC), summing to 4.0 min.", "r²SCAN single point, 3 runs (34 atoms, 36 k-points): 29 to 37 s each on 4 vCPUs (AMD EPYC), summing to 98 s.", "r²SCAN single point with band energies, 3 runs (cell with vacuum): from 38 s (102 atoms, 9 k-points, bands at 8 k-points) to 2.6 min (170 atoms, 6 k-points, bands at 14 k-points) on 16 vCPUs (AMD EPYC), summing to 4.2 min.", "r²SCAN single point with band energies (34 atoms, 16 k-points, bands at 1 k-point): 11 s on 4 vCPUs (AMD EPYC).", "HSE06 single point with band energies (34 atoms, 16 k-points, bands at 2 k-points): 29 s on 16 vCPUs (AMD EPYC).", "HSE06 single point, 3 runs (cell with vacuum): from 54 s (68 atoms, 4 k-points) to 1.7 min (102 atoms, 2 k-points) on 16 vCPUs (AMD EPYC), summing to 3.9 min.", "Together these used 13 vCPU-hours.", "These runs were for 3 cuts of its faces together."]}}